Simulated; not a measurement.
{"formula": "Cs2CaI3Br", "space_group": "Immm", "property": "refractive index and optical absorption", "method": {"name": "r²SCAN+rVV10 by independent particles, moved to HSE06's gap, without excitons, local fields, phonons or spin–orbit coupling", "program": "dft", "known_error": "In our tests on 54 crystals with direct gaps over 1.2 eV, it missed the refractive index measured below the gap by 3% on average, while Abbe numbers were about a quarter too high, and absorption near the edge was often only half the measured."}, "notes": ["If p, d or f levels of I form a band edge, spin–orbit coupling mixes them, which can brighten a weak or forbidden transition, though not one that parity forbids.", "The onsets rest on HSE06's gap, which is too narrow in such halides, and leave out excitons, which lower a real edge and so take back part of that error. In our tests on five, that gap lay from 1.5 eV under the measured edge of absorption to 0.3 above it.", "The remaining notes are on the crystal's structure and ground state.", "The gap of a halide in r²SCAN+rVV10 is typically 25 to 35% too narrow, by our tests.", "With spin–orbit coupling a gap in r²SCAN+rVV10 is usually too narrow, so it needn't be nearer the real one than the gap without."], "caution": "Some of these results are doubtful; see the notes after them.", "structure": {"cell": {"a": 5.637, "b": 6.036, "c": 19.187}, "sites": [["Cs", "4i", 0, 0, 0.3601], ["Ca", "2a", 0, 0, 0], ["I", "2d", 0.5, 0, 0.5], ["I", "4i", 0, 0, 0.1629], ["Br", "2b", 0, 0.5, 0.5]], "relaxed_in": "r²SCAN+rVV10", "starting_structure": "a calculated one from the Alexandria database"}, "values": {"refractive_index_at_long_wavelengths": 1.77, "electronic_permittivity": 3.13, "refractive_index_at_589_nm": 1.81, "refractive_index_at_589_nm_by_polarisation": {"along a": 1.79, "along b": 1.82, "along c": 1.82}, "birefringence_at_long_wavelengths": 0.024, "birefringence_at_589_nm": 0.028, "abbe_number": 27, "onset_of_direct_absorption_at_1_per_μm_eV": 5.3, "onset_above_band_gap_eV": 0.22, "onset_of_direct_absorption_at_10_per_μm_eV": 5.54, "direct_absorption_at_589_nm_per_μm": 0, "efficiency_of_an_ideal_solar_cell_0.5_μm_thick_by_direct_absorption_percent": 0.0}, "ground_state": {"method": "r²SCAN+rVV10", "program": "dft", "energy_above_hull_meV_per_atom": 19, "magnetic_order": "none"}, "notes_on_the_results": {"notes": ["Every transition is moved up by 0.58 eV, which makes the least direct gap 5.16 eV, as in HSE06. The band gap in HSE06 is 5.08 eV, and without phonons nothing is absorbed between the two.", "The transition across r²SCAN+rVV10's least direct gap, at Γ, is weak: its Kane energy 2|p|²/m is 0.05 eV, as a mean over polarisations (0.01 along a, 0.14 along b and 0.00 along c). That is summed over the 3 transitions within about 0.03 eV of the lowest. The first transition at that point whose mean Kane energy is 1 eV or more lies 0.12 eV higher.", "The polarisations' onsets lie close together: their spread, from where one reaches 1 per μm to where all do, is 0.01 eV.", "Up to 12 eV, the mean ε₂, smoothed by 0.1 eV, has peaks of 3.8 at 6.0 eV and 4.9 at 7.5 eV.", "Spin–orbit coupling, which is left out, narrows the least direct gap by 0.33 eV, and may move the onsets by as much."]}, "run_times": {"this_property": ["HSE06 single point with band energies (7 atoms, 15 k-points, bands at 7 k-points): 16 s on 16 vCPUs (Intel Xeon).", "r²SCAN+rVV10 single point with independent-particle optics (7 atoms, 64 k-points, 102 bands, k·p interpolation between the k-points): 40 s on 4 vCPUs (AMD EPYC).", "r²SCAN+rVV10 single point with independent-particle optics (7 atoms, 64 k-points, 1 k-point for the optics, 33 empty bands): 17 s on 4 vCPUs (AMD EPYC).", "Together these used 8.1 vCPU-minutes."]}}